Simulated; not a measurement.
{"formula": "Ba4SrAu2O8", "space_group": "I4/mmm", "property": "electronic permittivity and Born charges", "method": {"name": "HSE06 perturbation theory, with the ions held, on the structure from r²SCAN", "program": "dft", "known_error": "In our tests of HSE06 on 19 crystals without moments, the electronic permittivity was typically 2% from the measured one, and at worst 35% too low."}, "notes": ["The indices and the reflectance, at normal incidence, hold well below the gap and above the vibrations, and the polarisability is by Clausius and Mossotti's relation. A single permittivity is a mean over directions, and the single index and the reflectance follow from the mean electronic permittivity. The principal indices are listed lowest first, and the birefringence is their spread.", "Tensors have x along a and y in the plane of a and b, and a Born tensor is that of the atom at its site's listed position, with a row for each direction of the field.", "The structure's stability wasn't tested in HSE06.", "The values leave out spin–orbit coupling.", "The remaining notes are on the crystal's structure and ground state.", "In our tests on compounds of Rh, Ir, Pd, Pt or Au with oxygen or a halogen, the gap in r²SCAN was typically 30 to 50% narrower than HSE06's, which may itself be too wide."], "structure": {"cell": {"a": 8.555, "c": 6.987}, "sites": [["Ba", "8h", 0.2773, 0.2773, 0], ["Sr", "2a", 0, 0, 0], ["Au", "4d", 0, 0.5, 0.25], ["O", "16n", 0, 0.2614, 0.231]], "relaxed_in": "r²SCAN", "starting_structure": "a calculated one, made by putting other elements into a structure from the Materials Project or the Crystallography Open Database and relaxing it with the learned potential PET-OMat"}, "values": {"electronic_permittivity": 4.2, "refractive_index": 2.05, "principal_refractive_indices": [1.95, 2.099, 2.099], "birefringence": 0.149, "reflectance_below_the_gap": 0.119, "electronic_polarisability_Å3_per_formula_unit": 31.5, "electronic_permittivity_tensor": [[4.4, 0, 0], [0, 4.4, 0], [0, 0, 3.8]], "born_charges_e": [{"site": "Ba", "mean": 2.76, "tensor": [[2.58, -1.04, 0], [-1.04, 2.58, 0], [0, 0, 3.13]]}, {"site": "Sr", "mean": 3.15, "tensor": [[3.48, 0, 0], [0, 3.48, 0], [0, 0, 2.51]]}, {"site": "Au", "mean": 1.41, "tensor": [[2.24, 0, 0], [0, 2.24, 0], [0, 0, -0.25]]}, {"site": "O", "mean": -2.13, "tensor": [[-1.87, 0, 0], [0, -2.7, -0.13], [0, -0.1, -1.82]]}]}, "ground_state": {"method": "r²SCAN", "program": "dft", "energy_above_hull_meV_per_atom": 37, "magnetic_order": "none"}, "run_times": {"this_property": ["HSE06 single point (15 atoms, 3×3×3 k-mesh): 16 s on 16 vCPUs (Intel Xeon).", "HSE06 DFPT permittivity and Born charges with their ground state (15 atoms, 3×3×3 k-mesh, further k-points of its own for the field's response): 72 s on 16 vCPUs (Intel Xeon).", "Together these used 23 vCPU-minutes."]}}